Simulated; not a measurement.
{"formula": "C15H16N5O3", "space_group": "P-1", "property": "effective masses", "method": {"name": "r²SCAN+rVV10 without spin–orbit coupling or phonons, as the bare bands' conductivity masses, averaged over each edge's carriers at 300 K", "program": "The DFT code and BoltzTraP2 26.3.1"}, "notes": ["A carrier's mass is the harmonic mean over directions.", "The distance to the next band is the least at one k-point, among the states within 0.1 eV of the edge.", "The moments are held in their order, which a real crystal may have lost at 300 K. Another order, even of nearly the same energy, can halve or double a heavy mass.", "Values are capped at 50 mₑ. A heavier mass is only rough, and the interpolation's noise can make it far too light.", "Coordinates of k are in the reciprocal axes of the conventional cell.", "The remaining notes are on the crystal's structure and ground state.", "r²SCAN+rVV10 can choose the wrong magnetic order, or give one to a crystal that really has none."], "caution": "Some of these results are doubtful; see the notes after them.", "values": {"electron_mass_mₑ": "over 50", "electron_masses_by_direction_mₑ": {"along a": 21, "at 12° from b": "over 50", "at 11° from the normal to the ab plane": "over 50"}, "electron_density_of_states_mass_mₑ": 14, "effective_density_of_conduction_states_at_300_K_per_cm3": 1.3e+21, "conduction_bottom_at": "zone-boundary point k = (0, 0.5, 0)", "distance_to_the_next_conduction_band_of_its_spin_eV": 0.74, "hole_mass_mₑ": 49, "hole_masses_by_direction_mₑ": {"along a": 17, "at 3° from b": "over 50", "normal to the ab plane": "over 50"}, "hole_density_of_states_mass_mₑ": 13, "effective_density_of_valence_states_at_300_K_per_cm3": 1.2e+21, "valence_top_at": "zone-boundary point k = (0.5, 0, 0)", "distance_to_the_next_valence_band_of_its_spin_eV": 0.16}, "structure": {"cell": {"a": 6.508, "b": 10.251, "c": 10.575, "alpha": 85.89, "beta": 81.06, "gamma": 86.27}, "sites": [["C", "2i", 0.0076, 0.0691, 0.1071], ["C", "2i", 0.0506, 0.1234, 0.4459], ["C", "2i", 0.1462, 0.921, 0.5578], ["C", "2i", 0.1791, 0.9833, 0.9086], ["C", "2i", 0.1851, 0.0524, 0.0167], ["C", "2i", 0.1963, 0.0449, 0.5038], ["C", "2i", 0.1863, 0.443, 0.8623], ["C", "2i", 0.1892, 0.5687, 0.8042], ["C", "2i", 0.2092, 0.3379, 0.7845], ["C", "2i", 0.2333, 0.3625, 0.6525], ["C", "2i", 0.2326, 0.492, 0.6022], ["C", "2i", 0.2575, 0.5217, 0.4619], ["C", "2i", 0.2543, 0.8065, 0.2461], ["C", "2i", 0.2995, 0.573, 0.2056], ["C", "2i", 0.3472, 0.3365, 0.1822], ["H", "2i", 0.0156, 0.1197, 0.1927], ["H", "2i", 0.0889, 0.2206, 0.4058], ["H", "2i", 0.1187, 0.8544, 0.3015], ["H", "2i", 0.1697, 0.4298, 0.9656], ["H", "2i", 0.1759, 0.6532, 0.862], ["H", "2i", 0.2085, 0.238, 0.8259], ["H", "2i", 0.199, 0.306, 0.1609], ["H", "2i", 0.2526, 0.2839, 0.5882], ["H", "2i", 0.2561, 0.7521, 0.6264], ["H", "2i", 0.2386, 0.811, 0.1452], ["H", "2i", 0.3312, 0.0905, 0.0308], ["H", "2i", 0.3505, 0.0789, 0.5048], ["H", "2i", 0.3304, 0.9231, 0.7492], ["H", "2i", 0.3937, 0.8551, 0.2584], ["H", "2i", 0.4201, 0.2566, 0.2357], ["H", "2i", 0.4469, 0.3637, 0.093], ["O", "2i", 0.2922, 0.8469, 0.6154], ["O", "2i", 0.3143, 0.595, 0.0897], ["O", "2i", 0.3564, 0.9709, 0.8221], ["N", "2i", 0.2109, 0.5936, 0.6773], ["N", "2i", 0.2499, 0.647, 0.4207], ["N", "2i", 0.2865, 0.4186, 0.3903], ["N", "2i", 0.2692, 0.6698, 0.2921], ["N", "2i", 0.3122, 0.4476, 0.2624]], "relaxed_in": "r²SCAN+rVV10", "starting_structure": "a measured one from the Crystallography Open Database"}, "ground_state": {"method": "r²SCAN+rVV10", "program": "dft", "energy_above_hull_meV_per_atom": 259, "magnetic_order": "antiferromagnetic"}, "notes_on_the_results": {"notes": ["Electrons, whose edge lies at the zone-boundary point k = (0, 0.5, 0): 20.7 mₑ along a, 2800 at 12° from b and 5800 at 11° from the normal to the ab plane, with a harmonic mean of 62. Their density-of-states mass, with all bands and valleys, is 14.2 mₑ. At the edge's own wavevector, the next band of its spin lies 0.75 eV higher. Among the states within 0.1 eV of the edge, that vertical distance falls to about 0.74 eV.", "Holes, whose edge lies at the zone-boundary point k = (0.5, 0, 0): 17.1 mₑ along a, 450 at 3° from b and 960 normal to the ab plane, with a harmonic mean of 48.7. Their density-of-states mass, with all bands and valleys, is 13.5 mₑ. At the edge's own wavevector, the next band of its spin lies 0.23 eV lower. Among the states within 0.1 eV of the edge, that vertical distance falls to about 0.16 eV.", "The gap of these bands, 1.23 eV, is well under HSE06's, 2.24, so their edges may be other states than the real ones, or have other shapes.", "The remaining notes are on the crystal's structure and ground state.", "Its volume ends 8% smaller than in the measured structure from which it began. The calculation leaves out thermal and zero-point expansion.", "Where a spin is spread over several atoms, as here, the gap in r²SCAN+rVV10 was typically about half of HSE06's in our tests."], "on_the_method": {"known_error": "We have no test on magnets or on crystals of molecules or on bands as narrow as its electrons' and holes', whose masses depend strongly on the functional, and whose real carriers often hop as small polarons."}}, "run_times": {"this_property": ["r²SCAN+rVV10 single point with band energies, 4 runs (78 atoms, 60 k-points, spin-polarised): from 1.7 min (bands at 40 k-points) to 5.2 min (bands at 320 k-points) on 16 vCPUs (AMD EPYC), summing to 14 min.", "BoltzTraP2, band interpolation and Boltzmann transport (78 atoms, 8 bands, 42 irreducible k-points): 2 s on 4 vCPUs (Intel Xeon).", "Together these used 3.7 vCPU-hours."]}}